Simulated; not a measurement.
{"formula": "GePoO4", "space_group": "I4_1/amd", "property": "relaxed structure and formation energy", "method": {"name": "r²SCAN", "program": "our DFT code", "known_error": "On oxides and halides in our tests, it missed measured formation enthalpies by 0.07 eV per atom and volumes by 1% on average."}, "notes": ["A learned potential took the relaxation's first steps, and DFT finished it. No distortion of lower symmetry was looked for, except any that an order of spins or orbitals brings, so the crystal may be unstable against one.", "The values with spin–orbit coupling rest on a further run, with no atom moved. All the others leave it out. In our tests on six compounds, our DFT code and VASP differed by 0.01 eV per atom on average in the coupling's effect on the formation energy.", "The hull is built from a list of measured and predicted phases of these elements, in the same method. Most of those were relaxed by a learned potential and then loosely by DFT, which in a few left the potential's cell as it was.", "Without spin–orbit coupling, which lowers free atoms of Tl, Pb, Bi and Po, the cohesive energy is too high.", "The density takes Po's mass number as 209.", "Nearly all the compounds of Po from which the hull is built are copies of like elements' compounds, so a missing competing phase is likelier than usual.", "Polonium has no stable isotope, so this crystal is radioactive.", "Without spin–orbit coupling, the gap in r²SCAN of a compound of Pb, Bi or Po can be far wider than the real one, as it is in PbTe and Bi₂Te₃.", "With spin–orbit coupling a gap in r²SCAN is usually too narrow, so it needn't be nearer the real one than the gap without."], "structure": {"origin_choice": 2, "cell": {"a": 7.043, "c": 6.44}, "sites": [["Ge", "4a", 0, 0.75, 0.125], ["Po", "4b", 0, 0.25, 0.375], ["O", "16h", 0, 0.0681, 0.6888]], "relaxed_in": "r²SCAN", "before_relaxation": {"source": "a guess, made by putting other elements into another crystal's structure, with its cell estimated from like compounds, by learned potentials and a fit to DFT's volumes", "space_group": "I4_1/amd", "origin_choice": 2, "cell": {"a": 7.065, "c": 6.434}, "sites": [["Ge", "4a", 0, 0.75, 0.125], ["Po", "4b", 0, 0.25, 0.375], ["O", "16h", 0, 0.0697, 0.6877]]}}, "values": {"formation_energy_eV_per_atom": -1.423, "energy_above_hull_meV_per_atom": 36, "cohesive_energy_eV_per_atom": 4.32, "band_gap_eV": 3.73, "gap_is_direct": false, "least_direct_gap_eV": 4.02, "density_g_per_cm3": 7.19, "volume_Å3_per_atom": 13.31, "magnetic_order": "none", "formation_energy_with_spin_orbit_eV_per_atom": -1.293, "band_gap_with_spin_orbit_eV": 2.84, "least_direct_gap_with_spin_orbit_eV": 2.91, "dimensions_of_bonding": 3, "is_polar": false, "nearest_neighbours_Å": {"Ge–O": 1.75, "Po–O": 2.28}, "neighbours": {"Ge": "4 O at 1.75 Å [GeO₄ tetrahedron, angles 94 to 118°]", "Po": "8 O (4 at 2.28 and 4 at 2.39 Å)", "O": "1 Ge at 1.75 Å and 2 Po at 2.28 and 2.39 Å"}, "shortest_distances_of_other_pairs_Å": {"Ge–Po": 3.22, "Ge–Ge": 3.87, "Po–Po": 3.87}, "lowest_mixture_of_other_formulas": [{"formula": "Ge2PoO6", "space_group": "P-31m", "share_of_atoms": 0.75, "formation_energy_eV_per_atom": -1.582, "structure_is_by_analogy": true}, {"formula": "PoO2", "space_group": "Pbca", "share_of_atoms": 0.25, "formation_energy_eV_per_atom": -1.09, "structure_is_by_analogy": true}], "energy_above_that_mixture_meV_per_atom": 36}, "notes_on_the_results": {"notes": ["Through its 4 O, Ge shares edges with 2 Po, and corners with 4 Po. Through its 8 O, Po shares edges with 2 Ge and 4 Po, and corners with 4 Ge.", "The formation energy is relative to diamond Ge, simple cubic Po and O₂ molecules.", "Another structure of this formula, one built by analogy with a form of ThGeO₄, in space group I4_1/a, lies 22 meV per atom below the crystal. That structure has a formation energy of −1.445 eV per atom and 11.8 Å³ per atom, and is listed with 12 atoms in its primitive cell. On its own mesh of k-points, that structure's gap is 3.7 eV in r²SCAN.", "The PoO₂ in the mixture lies 73 meV per atom below a measured form, which is in space group Fm-3m (COD 1534201).", "The relaxed crystal is itself among the listed phases, one built by analogy with a form of ThGeO₄.", "No moments survive from a start with parallel spins.", "The band gap is indirect, from a point near k = (0.38, 0.38, 0) to a point near k = (0, 0, 0.32). The least direct gap lies at a point near k = (0.41, 0.41, 0.39). Here k is in the reciprocal axes of the conventional cell."]}, "run_times": {"relaxation_and_ground_state": ["The learned potential PET-MAD, first guess at the structure, which DFT may not use (12 atoms): 17 s on 4 vCPUs (AMD EPYC).", "Our DFT code, r²SCAN single point, 3 runs (12 atoms): from 8 s (32 k-points) to 27 s (4×4×4 k-mesh, spin-polarised) on 4 vCPUs (Intel Xeon), summing to 50 s.", "Our DFT code, r²SCAN relaxation (12 atoms, 4×4×4 k-mesh, 8 steps): 47 s on 4 vCPUs (Intel Xeon).", "Our DFT code, r²SCAN single point with band energies, 4 runs (12 atoms, 4×4×4 k-mesh): from 14 s (bands at 29 k-points) to 19 s (bands at 44 k-points) on 4 vCPUs (Intel Xeon), summing to 67 s.", "Our DFT code, r²SCAN+SOC single point with band energies (12 atoms, 32 k-points, bands at 13 k-points): 85 s on 4 vCPUs (Intel Xeon).", "Our DFT code, r²SCAN+SOC single point with band energies (12 atoms, 32 k-points, with a search for the band edges over many further k-points): 97 s on 16 vCPUs (AMD EPYC).", "Together these used 44 vCPU-minutes."]}}